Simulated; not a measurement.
{"formula": "Ag3TeSe3Br", "space_group": "R3m", "property": "phonon spectrum", "method": {"name": "harmonic phonons by finite displacements in r²SCAN+rVV10", "program": "Our DFT code for the forces and phonopy 4.13 for the interpolation, with our own scripts for the force constants and sums", "known_error": "In our tests of r²SCAN, 11 of 136 crystals with a measured structure had an imaginary mode, and in 7 crystals whose lowest mode was at 20i to 73i cm⁻¹, VASP's lay within 9 cm⁻¹ of it."}, "notes": ["The force constants are from frozen waves at 4 distinct wavevectors, on a superlattice that is at least 12 Å across.", "The LO–TO splitting is from Born charges and ε∞ found by perturbation theory in our DFT code with r²SCAN.", "The zone's boundary is listed only where a wave doubles the cell.", "The dispersion's lines are in the reciprocal axes of the conventional cell, and run from Γ up to the wave that doubles the primitive cell. A point with * is interpolated, which is least sure for the lowest branches, and can make a real mode imaginary. At ζ = 0 the longitudinal modes have their shift for that direction.", "A negative frequency is an imaginary one.", "Wavevectors q are in the reciprocal axes of the conventional cell.", "The values leave out spin–orbit coupling.", "The remaining notes are on the crystal's structure and ground state.", "r²SCAN+rVV10 puts Cu's and Ag's filled d levels too high, so such a compound's gap is typically 0.6 to 1.1 eV too narrow, and can close."], "caution": "Some of these results are doubtful; see the notes after them.", "values": {"has_imaginary_modes": true, "most_imaginary_frequency_cm-1": -19, "most_imaginary_at": "Γ", "highest_frequency_cm-1": 238, "optical_frequencies_at_gamma_cm-1": [-19, 18, 18, 46, 46, 50, 66, 91, 98, 98, 121, 121, 142, 142, 144, 180, 180, 185, 212, 212, 231], "frequencies_at_zone_boundary_cm-1": {"q = (1/2, 0, 1/2)": [8, 15, 20, 26, 31, 43, 53, 54, 61, 73, 74, 93, 96, 121, 126, 127, 144, 149, 172, 184, 195, 211, 220, 227], "q = (0, 1/2, 1)": [8, 15, 22, 28, 29, 43, 53, 58, 60, 70, 73, 94, 101, 116, 126, 131, 138, 149, 176, 178, 197, 210, 220, 228], "q = (0, 0, 3/2)": [20, 20, 24, 27, 27, 30, 30, 46, 57, 73, 82, 82, 115, 115, 118, 135, 146, 146, 176, 176, 194, 210, 210, 238]}, "dispersion_cm-1": {"(ζ, 0, 0)": {"ζ = 0": [-19, 0, 0, 0, 18, 19, 46, 46, 50, 66, 91, 98, 102, 121, 126, 142, 143, 144, 180, 182, 185, 212, 216, 231], "ζ = 3/8*": [-9, -1, 18, 23, 26, 44, 52, 53, 59, 62, 84, 93, 100, 119, 127, 132, 143, 149, 173, 182, 194, 211, 220, 228], "ζ = 3/4*": [10, 17, 21, 24, 29, 40, 43, 53, 57, 68, 85, 89, 103, 117, 122, 133, 144, 146, 174, 181, 194, 211, 214, 233], "ζ = 9/8*": [12, 16, 19, 23, 24, 38, 38, 48, 57, 69, 86, 90, 107, 116, 118, 136, 143, 146, 177, 178, 193, 210, 212, 235], "ζ = 3/2": [8, 15, 22, 28, 29, 43, 53, 58, 60, 70, 73, 94, 101, 116, 126, 131, 138, 149, 176, 178, 197, 210, 220, 228]}, "(ζ, ζ, 0)": {"ζ = 0": [-19, 0, 0, 0, 18, 19, 46, 46, 50, 66, 91, 98, 102, 121, 126, 142, 143, 144, 180, 182, 185, 212, 216, 231], "ζ = 1/6*": [-9, -6, 17, 21, 24, 40, 48, 51, 53, 64, 87, 96, 100, 120, 126, 134, 142, 148, 175, 182, 193, 212, 219, 228], "ζ = 1/4*": [-7, 12, 21, 25, 28, 47, 51, 54, 61, 63, 81, 94, 98, 120, 126, 131, 141, 149, 173, 183, 195, 212, 221, 226], "ζ = 1/3*": [7, 18, 21, 26, 30, 49, 52, 55, 60, 67, 77, 93, 97, 120, 125, 130, 140, 149, 172, 182, 196, 211, 222, 226], "ζ = 1/2": [8, 15, 22, 28, 29, 43, 53, 58, 60, 70, 73, 94, 101, 116, 126, 131, 138, 149, 176, 178, 197, 210, 220, 228]}, "(0, 0, ζ)": {"ζ = 0": [-19, 0, 0, 0, 18, 18, 46, 46, 60, 67, 91, 98, 98, 121, 121, 142, 142, 144, 180, 180, 187, 212, 212, 231], "ζ = 3/8*": [-17, 6, 6, 18, 18, 29, 45, 45, 60, 65, 94, 97, 97, 120, 120, 141, 141, 143, 180, 180, 188, 212, 212, 232], "ζ = 3/4*": [-1, 10, 10, 20, 20, 42, 42, 45, 58, 66, 93, 93, 103, 117, 117, 140, 142, 142, 179, 179, 191, 211, 211, 234], "ζ = 9/8*": [16, 16, 19, 24, 24, 35, 35, 46, 57, 71, 86, 86, 113, 116, 116, 137, 145, 145, 177, 177, 193, 210, 210, 237], "ζ = 3/2": [20, 20, 24, 27, 27, 30, 30, 46, 57, 73, 82, 82, 115, 115, 118, 135, 146, 146, 176, 176, 194, 210, 210, 238]}}, "density_of_states": {"bin_width_cm-1": 20, "percent_of_modes": [9, 12, 14, 7, 8, 6, 10, 7, 5, 7, 7, 5], "percent_imaginary": 1.0}, "mean_frequency_cm-1": null, "zero_point_energy_meV_per_atom": null, "vibrational_entropy_J_per_K_mol_atoms": null, "isochoric_heat_capacity_J_per_K_mol_atoms": null}, "structure": {"cell": {"a": 8.096, "c": 11.774}, "sites": [["Ag", "9b", 0.1328, 0.8672, 0], ["Te", "3a", 0, 0, 0.6666], ["Se", "9b", 0.1552, 0.8448, 0.7772], ["Br", "3a", 0, 0, 0.3228]], "relaxed_in": "r²SCAN+rVV10", "starting_structure": "a calculated one, made by putting other elements into a structure from the Materials Project or the Crystallography Open Database and relaxing it with the learned potential PET-OMat"}, "ground_state": {"method": "r²SCAN+rVV10", "program": "our DFT code", "energy_above_hull_meV_per_atom": 28, "magnetic_order": "none"}, "notes_on_the_results": {"notes": ["There are imaginary modes at 1 of the 4 wavevectors that were calculated. The lowest calculated mode is 19i cm⁻¹ at Γ. It has 54% of its kinetic energy on Ag and 46% on Se, and moves the atoms mostly perpendicular to c. So the crystal would probably distort at 0 K, unless zero-point motion prevents it. Heat can make such a structure stable, which harmonic phonons can't show.", "The optical frequencies at Γ are without the shift of the longitudinal modes, which takes none above the highest.", "The sums over the modes don't count as values, since they need every mode to be real. With every imaginary mode, which is 1.0% of all, taken as a real one of the same size, the sums over the zone give a mean frequency of 105 cm⁻¹, a zero-point energy of 19.5 meV per atom, and at 298 K an entropy of 50.4 and a heat capacity of 24.2 J/(K·mol of atoms). The lowest gap in the spectrum runs from 149 to 172 cm⁻¹."]}, "run_times": {"this_property": ["Our DFT code, r²SCAN+rVV10 single point (8 atoms, 128 k-points): 40 s on 4 vCPUs (Intel Xeon).", "Our DFT code, r²SCAN+rVV10 single point, 46 runs: from 8 s (8 atoms, 128 k-points) to 39 s (16 atoms, 64 k-points) on 16 vCPUs, summing to 13 min.", "Our DFT code, r²SCAN DFPT permittivity and Born charges with their ground state (8 atoms, 108 k-points, further k-points of its own for the field's response): 23 s on 16 vCPUs (AMD EPYC).", "phonopy, phonon spectrum and thermal properties from given force constants (8 atoms): 2 s on 4 vCPUs (AMD EPYC).", "phonopy, phonon density of states from given force constants (8 atoms): 2 s on 4 vCPUs (AMD EPYC).", "phonopy, phonon dispersion from given force constants (8 atoms): 1 s on 4 vCPUs (AMD EPYC).", "Together these used 3.5 vCPU-hours."]}}